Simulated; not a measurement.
{"formula": "C16H12N2O8", "space_group": "P-1", "property": "point defect", "of": {"defect": "H vacancy", "site": ["H", "2i", 0.2393, 0.6222, 0.9903]}, "method": {"name": "r²SCAN+rVV10 supercell at one k-point, searched from several starting structures in PBEsol, corrected for its size, and set against HSE06's band edges", "program": "VASP 6.6.1, with our DFT code for the band edges and the permittivity, and pydefect 0.10.1 for the correction"}, "notes": ["The remaining notes are on the crystal's structure and ground state.", "In a crystal of molecules, the gap in r²SCAN+rVV10 was typically 35 to 45% narrower than by G₀W₀ in our tests."], "caution": "Some of these results are doubtful; see the notes after them.", "values": {"host_band_gap_eV": 3.24, "stable_charges": [1, 0], "transition_levels": [{"charges": "+1/0", "above_valence_band_eV": 2.1, "below_conduction_band_eV": 1.14}], "formation_energy_with_fermi_level_at_valence_band_top_eV": {"+1": -0.64, "0": 1.46}, "formation_energy_with_fermi_level_in_mid_gap_eV": 0.98, "growth_for_these_energies": {"chemical_potentials_from_elements_at_0_K_eV": {"H": -0.56}, "in_equilibrium_with": ["the phases into which the crystal would decompose, in its place", "elemental C", "solid CO₂ from the Materials Project", "solid H₂O from the Materials Project", "solid NH₄HCO₃ from the Materials Project"]}, "unpaired_electrons": {"+1": 0, "0": 1}, "capture_of_a_carrier": {"charge_before": 0, "captures": "hole", "zero_phonon_line_eV": 2.1, "relaxation_energy_eV": 1.48, "mean_phonon_energy_meV": 87, "huang_rhys_factor": null, "classical_barrier_to_nonradiative_capture_eV": 0.07, "emission_peak_if_radiative_eV": null, "emission_width_at_300_K_eV": null}}, "structure": {"cell": {"a": 8.009, "b": 9.905, "c": 10.643, "alpha": 109.5, "beta": 95.32, "gamma": 111.68}, "sites": [["C", "2i", 0.0116, 0.2828, 0.444], ["C", "2i", 0.0396, 0.1712, 0.6302], ["C", "2i", 0.0665, 0.7506, 0.7943], ["C", "2i", 0.0426, 0.8982, 0.2849], ["C", "2i", 0.0543, 0.7821, 0.4536], ["C", "2i", 0.1078, 0.7974, 0.6879], ["C", "2i", 0.0997, 0.3767, 0.2259], ["C", "2i", 0.139, 0.4185, 0.1068], ["C", "2i", 0.1739, 0.4163, 0.4631], ["C", "2i", 0.2208, 0.4602, 0.3558], ["C", "2i", 0.2228, 0.922, 0.2784], ["C", "2i", 0.2365, 0.8097, 0.4455], ["C", "2i", 0.3068, 0.1416, 0.0555], ["C", "2i", 0.3188, 0.875, 0.3579], ["C", "2i", 0.3169, 0.9986, 0.1908], ["C", "2i", 0.343, 0.5871, 0.0243], ["H", "2i", 0.0346, 0.0654, 0.7749], ["H", "2i", 0.1632, 0.8132, 0.8945], ["H", "2i", 0.2358, 0.8995, 0.7074], ["H", "2i", 0.198, 0.155, -0.0012], ["H", "2i", 0.2393, 0.6222, 0.9903], ["H", "2i", 0.3157, 0.7778, 0.5093], ["H", "2i", 0.3504, 0.5604, 0.3751], ["H", "2i", 0.3689, 0.0774, 0.9861], ["H", "2i", 0.343, 0.4882, 0.9393], ["H", "2i", 0.4144, 0.2565, 0.1268], ["H", "2i", 0.4579, 0.8895, 0.3511], ["H", "2i", 0.4789, 0.686, 0.0662], ["O", "2i", 0.0338, 0.3457, 0.993], ["O", "2i", 0.2169, 0.0548, 0.1336], ["O", "2i", 0.2496, 0.5005, 0.6999], ["O", "2i", 0.3112, 0.172, 0.7237], ["O", "2i", 0.2967, 0.2162, 0.5384], ["O", "2i", 0.3016, 0.5416, 0.1375], ["O", "2i", 0.4467, 0.6262, 0.6071], ["O", "2i", 0.4685, 0.0099, 0.1737], ["N", "2i", 0.2288, 0.1885, 0.6306], ["N", "2i", 0.2994, 0.5207, 0.5994]], "relaxed_in": "r²SCAN+rVV10", "starting_structure": "a measured one from the Crystallography Open Database"}, "ground_state": {"method": "r²SCAN+rVV10", "program": "our DFT code", "energy_above_hull_meV_per_atom": 406, "magnetic_order": "none"}, "notes_on_the_results": {"notes": ["Charges from +3 to −1 were calculated, in a supercell of 152 atoms whose images lie 10.2 Å apart. There, at one mean-value k-point, away from Γ, VASP relaxed eleven defect structures with PBEsol, and then, with r²SCAN+rVV10, the best at each charge that the defect held. A relaxation stops, often at its first step in the second functional, once it is predicted to gain under 4 meV more in the first or 8 meV in the second, and that gain is counted. One that runs out of steps may have up to 50 meV left. The size correction (after Kumagai and Oba) uses a static permittivity of 2.9 to 4.4 by axis. Of two sites it is on the one that is lowest at a charge of +1, by 1.06 eV in PBEsol. Its other charges were started only there, and on another site its levels may differ. Of the twelve sites that H has, only three were calculated.", "Aligned by the mean electrostatic potential, HSE06's valence-band top lies 0.36 eV below r²SCAN+rVV10's, and its conduction-band bottom 0.43 eV above r²SCAN+rVV10's, whose gap is 2.45 eV with the supercell's settings. Unless it is said below, a deep level stays put while those edges move, so its depth changes by that edge's shift.", "At a charge of +1, one H atom nearby moves 1.6 Å, to lie between two empty sites, and then has 1 C at 1.09 Å, while one other H atom moves 1.4 Å towards the site, and one C and one O have formed a bond of 1.50 Å. At a charge of 0, with one unpaired electron and 61% of the atoms' spin on one C, its nearest C (at first 1.09 Å away) moves about 0.1 Å inwards.", "By these energies the crystal can't form from H₂, N₂ and O₂ at 1000 K and 1 bar (−0.71 eV for H, −1.03 eV for N and −1.10 eV for O), so, of the growths that its competing phases allow, the one that needs the least of those gases is taken, whether or not it is the best. These energies put the crystal 406 meV per atom above its competing phases of other formulas, so it is taken as level with them, which narrows the chemical potentials' range or fixes them.", "At a charge of 0 the defect can capture a hole from the valence-band top, which frees 2.10 eV. The atoms then move, by 8.4 amu^½ Å in mass-weighted distance, and give 1.48 eV to phonons, so the emission peaks at 0.62 eV. Of that relaxation, 0.08 eV is the correction for the cell's size, mostly for the ions' polarisation beyond it. The motion and its forces are only those within the cell. By the forces that set off that motion, the phonons' mean energy is 87 meV, and so the Huang–Rhys factor is 17. That makes the band 0.84 eV wide at half its height in the cold, and 0.87 eV at 300 K. The two states' parabolas cross 0.07 eV up, which is the classical barrier to capture without light. Any error in HSE06's gap passes into these energies. Stiff modes rule the phonons' mean energy, and far softer ones the atoms' motion, so that Huang–Rhys factor can't be trusted. By these energies so much of what the capture frees goes to phonons that it would hardly give light, so its peak and width are only for information. In our tests in GaN, this method's emission peaks were 0.15 to 0.9 eV too low.", "It didn't settle on every site, so a lower one may have been missed.", "With the Fermi level at the valence-band top, the formation energy is 5.72 eV at a charge of −1. By these runs that charge is never stable, and in a larger cell the defect may not keep it.", "With the Fermi level less than 0.64 eV above the valence-band top its energy is below zero, so it would form until it had pushed the Fermi level back. No growth is in equilibrium with so unstable a crystal. Its own atoms' chemical potentials are on average 0.41 eV higher than those that are used, and one element's may be many times that, which would shift the formation energies, but not the levels.", "Only the nearest neighbours are listed, so longer bonds may be left out. HSE06 often makes so wide a gap too narrow, by a few tenths of an eV or, in the widest, by over 2 eV, so levels may lie further from one edge or both than is given, and one just inside the true gap may be missed. The edges' error also passes into the formation energies of charged states, and of those with a shallow or localised carrier.", "The remaining notes are on the crystal's structure and ground state.", "Its volume ends 5% smaller than in the measured structure from which it began. The calculation leaves out thermal and zero-point expansion."], "on_the_method": {"known_error": "This sort of defect wasn't checked systematically, but donors' levels deeper than 0.1 eV were 0.4 eV from measured ones on average, and anion vacancies' 0.6 eV; formation energies were 0.5 eV off for Schottky and Frenkel pairs, nearly all in halides, and a like calculation of neutral oxygen vacancies was 0.8 eV off."}}, "run_times": {"this_property": ["Our DFT code, r²SCAN single point, 2 runs (76 atoms): 18 s (18 k-points) and 54 s (60 k-points) on 16 vCPUs (Intel Xeon).", "Our DFT code, r²SCAN single point with band energies, 3 runs (76 atoms): from 26 s (36 k-points, bands at 4 k-points) to 76 s (18 k-points, bands at 70 k-points) on 16 vCPUs (Intel Xeon), summing to 2.5 min.", "Our DFT code, HSE06 single point with band energies (76 atoms, 12 k-points, bands at 4 k-points): 7.5 min on 32 vCPUs (Intel Xeon).", "Our DFT code, r²SCAN DFPT Γ-point phonons, permittivity and Born charges with their ground state (76 atoms, 36 k-points, further k-points of its own for the field's response): 13 min on 16 vCPUs (Intel Xeon).", "pydefect, finite-size charge corrections, 11 runs: 2 to 3 s each on 4 vCPUs, summing to 24 s.", "Its runs, timed or not, include those on the perfect crystal, and any on an element, but not those behind its hull of competing phases."]}}